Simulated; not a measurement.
{"formula": "Ca4Cu3Al", "space_group": "Pmm2", "property": "electric field gradients and quadrupole couplings", "method": {"name": "r²SCAN", "program": "dft", "known_error": "In our tests on 74 crystals, 83 quadrupole couplings of various elements lay typically 10% from the measured ones, and within 25% four times in five, though small ones can be far off."}, "notes": ["The gradients are for atoms at rest. Vzz is the tensor's principal value of largest size. A coupling is the size of eQVzz/h, for the isotope's tabulated quadrupole moment Q (Stone, IAEA, INDC(NDS)-0833, 2021). A site's number counts its element's sites in the structure's order."], "caution": "Some of these results are doubtful; see the notes after them.", "values": {"sites": {"Ca1": {"Vzz_1e21_V_per_m2": 0.86, "asymmetry": 0.31, "isotope": "43Ca", "quadrupole_coupling_size_MHz": 0.847, "highest_NQR_line_MHz": 0.18}, "Ca2": {"Vzz_1e21_V_per_m2": -0.47, "asymmetry": 0.61, "isotope": "43Ca", "quadrupole_coupling_size_MHz": 0.468, "highest_NQR_line_MHz": 0.096}, "Ca3": {"Vzz_1e21_V_per_m2": -1.43, "asymmetry": 0.01, "isotope": "43Ca", "quadrupole_coupling_size_MHz": 1.41, "highest_NQR_line_MHz": 0.303}, "Ca4": {"Vzz_1e21_V_per_m2": -0.69, "asymmetry": 0.73, "isotope": "43Ca", "quadrupole_coupling_size_MHz": 0.686, "highest_NQR_line_MHz": 0.139}, "Cu1": {"Vzz_1e21_V_per_m2": -3.18, "asymmetry": 0.92, "Vzz_axis": "along b", "isotope": "63Cu", "quadrupole_coupling_size_MHz": 16.9, "highest_NQR_line_MHz": 9.58}, "Cu2": {"Vzz_1e21_V_per_m2": -3.33, "asymmetry": 0.71, "Vzz_axis": "along b", "isotope": "63Cu", "quadrupole_coupling_size_MHz": 17.7, "highest_NQR_line_MHz": 9.58}, "Cu3": {"Vzz_1e21_V_per_m2": -2.95, "asymmetry": 0.78, "Vzz_axis": "along b", "isotope": "63Cu", "quadrupole_coupling_size_MHz": 15.7, "highest_NQR_line_MHz": 8.61}, "Al": {"Vzz_1e21_V_per_m2": 1.64, "asymmetry": 0.43, "isotope": "27Al", "quadrupole_coupling_size_MHz": 5.8, "highest_NQR_line_MHz": 1.68}}}, "structure": {"cell": {"a": 4.261, "b": 4.264, "c": 10.953}, "sites": [["Ca", "1a", 0, 0, 0], ["Ca", "1b", 0, 0.5, 0.301], ["Ca", "1c", 0.5, 0, 0.5085], ["Ca", "1d", 0.5, 0.5, 0.7839], ["Cu", "1a", 0, 0, 0.7003], ["Cu", "1b", 0, 0.5, 0.5919], ["Cu", "1c", 0.5, 0, 0.2069], ["Al", "1d", 0.5, 0.5, 0.0922]], "relaxed_in": "r²SCAN", "starting_structure": "a calculated one from the Alexandria database"}, "ground_state": {"method": "r²SCAN", "program": "dft", "energy_above_hull_meV_per_atom": 55, "magnetic_order": "none"}, "notes_on_the_results": {"notes": ["By Löwdin's projections, Cu1's d orbitals hold 9.79 electrons, and dxy + dx²−y² − (dxz + dyz)/2 − dz² is +0.01, with z along the axis of Vzz; Cu2's d orbitals hold 9.79 electrons, and dxy + dx²−y² − (dxz + dyz)/2 − dz² is +0.01, with z along the axis of Vzz; Cu3's d orbitals hold 9.75 electrons, and dxy + dx²−y² − (dxz + dyz)/2 − dz² is +0.04, with z along the axis of Vzz. These counts move charge from anions to cations, so they compare only between sites with like neighbours, and to about 0.03 electron. A positive imbalance makes Vzz more positive, but uneven p orbitals, which aren't counted, often outweigh it.", "At Ca1, Ca2, Ca3, Ca4 and Al, a coarser mesh of k-points may change the gradient by up to a quarter, or by 0.04 × 10²¹ V/m² where it is small.", "Where the asymmetry is near 1, Vzz's sign and axis say little."]}, "run_times": {"this_property": ["r²SCAN single point with electric field gradients, 2 runs (8 atoms): 24 s (968 k-points) and 38 s (1,960 k-points) on 16 vCPUs (AMD EPYC).", "r²SCAN single point (8 atoms, 432 k-points): 45 s on 4 vCPUs (AMD EPYC).", "Together these used 20 vCPU-minutes."]}}